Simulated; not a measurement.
{"material": "amorphous La₄₄W₃₀Nb₂₆ oxide", "family": "optical oxide films and glasses", "design": {"base": "La", "second": "Nb", "second_percent": 26, "third": "W", "third_percent": 30, "fourth": null, "fourth_percent": 0}, "nominal_atomic_percent": {"La": 13.71, "Nb": 8.1, "O": 68.85, "W": 9.35}, "method": "One cell of this glass, which learned potentials quenched from the melt and DFT then relaxed. One cell's values scatter about the glass's. Springs kept the hot anions from pairing. So fast a quench leaves more disorder than a real glass has, and the composition may really crystallise or unmix. VASP then calculated the cells in r²SCAN+rVV10 at one k-point, without spin. A cell counts as relaxed if no force is over 0.15 eV/Å. A learned potential proposes how the ions follow a strain or a field, and directions in which it slides are pinned. That can leave one cell's modulus a fifth too high. The moduli are Voigt's averages, an upper bound. Neighbours are counted within 1.32 times the cation's usual distance to its three nearest anions, and their means are over the cations. The mean bond length averages each kind of bond's median. The formation energy is from the elements' crystals and molecules, whose runs had their own cutoff and k-meshes, with no correction. The electrons' responses are plain r²SCAN's. The spectrum is of independent electrons on a finer mesh, with the empty bands raised by HSE06's shift. Tauc's line is fitted where α is 30,000 to 200,000 per cm, and no gap is given where it ends well below the cells' lowest transitions. The index is at 633 nm, from ε∞ in a finite field, with that spectrum's dispersion.", "check_against_measurements": {"summary": "Against measurements on dense films and bulk glasses of oxides and oxynitrides, this method's mean error, and its root-mean-square error in a change, were: density 1% low and 5% (45 cases); Young's modulus 18% low and 21% (29 cases); index 1% high and 3% (34 cases); dielectric constant κ 3% low and 37% (76 cases); Tauc gap 13% low and 23% (31 cases, and 1 with no value). Over amorphous materials of all sorts, they were 1% high and 2% for 50 bond lengths, and 1% high and 13% for 53 coordination numbers. No formation energy or thermal conductivity was compared.", "properties": {"density": {"bar": "met", "least_change_taken_as_resolved": "12%"}, "Young's modulus": {"bar": "missed, with an error in a change of 21% (23% among films), against a bar of 11% and 64% for predicting no change", "least_change_taken_as_resolved": "26%"}, "refractive index": {"bar": "missed, with an error in a change of 4.1% among films, against a bar of 3.5% and 19% for predicting no change", "least_change_taken_as_resolved": "7%"}, "dielectric constant κ": {"bar": "missed, with an error in a change of 37% (45% among films), against a bar of 15% and 90% for predicting no change", "least_change_taken_as_resolved": "57%"}, "Tauc gap": {"bar": "missed, with an error in a change of 23%, against a bar of 9% and 39% for predicting no change", "least_change_taken_as_resolved": "26%"}, "mean bond length": {"bar": "missed, with an error in a change of 2.7% among films, against a bar of 2% and 22% for predicting no change", "least_change_taken_as_resolved": "4%"}, "mean coordination number": {"bar": "missed, with an error in a change of 13% (15% among films), against a bar of 10% and 69% for predicting no change", "least_change_taken_as_resolved": "17%"}}}, "known_limit": "In the comparison with measurements, five of nine films with much La or Zr had a calculated κ of 1.6 to 1.8 times the measured one, though two of LaLuO₃ had a third too little. So a rise in κ that comes from adding either may not be real.", "atoms_in_the_cell": {"La": 14, "Nb": 8, "O": 68, "W": 9}, "density_g_per_cm3": 5.799, "youngs_modulus_gpa": 59.085, "mean_coordination": 6.484, "mean_bond_length_angstrom": 2.239, "formation_energy_ev_per_atom": -3.073, "static_dielectric_constant": 17.293, "refractive_index": 1.987, "tauc_gap_ev": 4.669, "bulk_modulus_gpa": 52.577, "shear_modulus_gpa": 22.505, "electronic_dielectric_constant": 3.792, "hse06_gap_between_levels_at_gamma_ev": 4.603, "failures": [], "structure_from_the_learned_potential": {"cubic_cell_side_angstrom": 12.165, "positions_angstrom": {"La": [[3.68, 3.441, 1.355], [4.006, 11.793, 7.129], [6.78, 2.814, 3.668], [4.153, 9.773, 1.306], [10.183, 11.745, 11.924], [0.471, 9.3, 8.179], [0.567, 0.474, 5.748], [6.402, 8.846, 6.13], [2.94, 4.997, 9.916], [6.95, 6.077, 9.225], [1.547, 4.821, 5.222], [9.245, 3.012, 9.181], [0.871, 5.554, 1.212], [2.306, 11.68, 10.464]], "Nb": [[5.15, 3.643, 6.716], [3.258, 0.697, 3.388], [7.377, 0.718, 6.804], [0.813, 2.796, 7.953], [0.644, 1.985, 2.233], [10.38, 4.297, 2.993], [10.42, 12.007, 8.549], [0.121, 2.264, 11.297]], "O": [[11.481, 7.262, 8.493], [6.248, 11.33, 6.744], [0.798, 9.497, 10.641], [10.168, 5.992, 6.111], [8.865, 4.409, 4.345], [5.303, 1.757, 6.647], [3.724, 4.108, 5.688], [2.69, 8.879, 3.269], [9.55, 0.757, 9.968], [6.408, 10.252, 1.349], [3.715, 9.567, 10.987], [4.382, 0.178, 12.025], [0.173, 0.452, 10.604], [6.037, 2.615, 0.996], [7.496, 1.969, 8.13], [4.024, 9.629, 5.752], [10.769, 3.146, 11.002], [9.538, 5.87, 10.044], [2.509, 10.417, 8.636], [11.231, 1.715, 8.135], [0.507, 2.858, 6.05], [11.857, 11.305, 7.389], [1.251, 10.001, 5.591], [11.1, 2.573, 3.077], [6.559, 4.235, 5.666], [7.046, 7.631, 7.906], [1.344, 2.954, 9.988], [11.346, 4.358, 8.508], [1.048, 0.583, 3.443], [8.99, 11.879, 7.313], [4.906, 7.243, 4.617], [7.392, 10.06, 4.095], [7.709, 6.902, 5.345], [7.888, 3.902, 11.157], [9.089, 11.022, 1.851], [2.381, 7.649, 8.946], [4.811, 7.518, 1.749], [4.151, 11.358, 2.968], [4.399, 0.638, 9.376], [8.76, 1.367, 0.405], [2.873, 0.412, 5.246], [11.276, 9.722, 0.771], [4.18, 2.932, 11.077], [5.068, 4.531, 8.395], [7.864, 1.49, 5.25], [1.042, 3.197, 0.549], [10.627, 10.505, 9.598], [10.721, 4.978, 1.35], [2.072, 7.324, 5.694], [8.384, 3.607, 1.875], [2.863, 5.173, 0.026], [4.45, 2.105, 3.404], [4.747, 7.085, 10.039], [0.297, 5.831, 10.802], [1.556, 3.494, 2.994], [2.762, 5.905, 3.077], [4.874, 9.25, 8.241], [11.729, 5.247, 3.766], [1.833, 4.388, 7.807], [6.794, 1.487, 10.877], [8.228, 4.853, 7.616], [2.546, 1.363, 1.658], [1.853, 1.264, 7.798], [1.862, 10.718, 0.695], [1.388, 7.859, 0.854], [5.367, 4.904, 2.801], [11.756, 1.155, 0.817], [6.988, 0.518, 2.832]], "W": [[0.75, 9.391, 0.245], [3.846, 8.543, 9.481], [5.042, 1.363, 10.88], [7.739, 2.799, 0.39], [7.476, 11.003, 2.582], [2.543, 8.906, 5.032], [11.217, 5.842, 9.508], [4.481, 6.429, 3.105], [8.55, 5.459, 5.892]]}}, "structure_relaxed_by_dft": {"cubic_cell_side_angstrom": 11.585, "positions_angstrom": {"La": [[3.151, 3.004, 1.069], [4.579, 0.066, 6.362], [6.391, 2.395, 3.524], [4.074, 9.443, 1.065], [8.62, 11.154, 0.306], [1.063, 8.509, 7.37], [0.514, 0.544, 5.922], [6.265, 7.656, 5.191], [3.191, 5.505, 9.855], [6.978, 5.829, 8.967], [0.896, 4.931, 5.176], [8.458, 2.042, 8.65], [0.36, 5.526, 1.319], [2.285, 11.307, 9.58]], "Nb": [[4.764, 4.104, 6.369], [2.63, 0.656, 3.244], [8.165, 11.392, 5.78], [0.894, 2.708, 8.26], [11.487, 2.135, 2.391], [9.175, 5.057, 2.962], [10.413, 10.717, 8.672], [11.138, 1.651, 10.945]], "O": [[0.069, 6.337, 7.489], [7.561, 9.744, 5.011], [1.06, 8.842, 9.838], [9.931, 4.946, 6.07], [8.02, 3.794, 4.449], [5.241, 2.37, 5.795], [3.097, 4.408, 5.763], [2.558, 8.326, 2.711], [8.8, 11.257, 9.496], [6.219, 10.77, 1.353], [4.245, 9.609, 10.22], [3.996, 0.624, 11.395], [11.478, 11.202, 10.37], [5.66, 2.694, 0.528], [6.993, 0.471, 7.033], [4.282, 9.269, 5.234], [9.2, 2.17, 10.977], [9.362, 6.332, 9.361], [3.306, 9.902, 7.825], [10.79, 1.47, 8.844], [0.258, 2.858, 6.479], [0.639, 10.763, 7.818], [1.497, 9.811, 5.102], [9.982, 3.16, 2.779], [5.942, 5.176, 5.432], [7.694, 6.535, 6.825], [1.32, 1.976, 10.207], [10.637, 3.885, 8.937], [0.442, 0.768, 3.646], [9.785, 11.407, 6.828], [4.317, 6.912, 3.938], [6.072, 8.708, 2.993], [8.195, 6.236, 4.212], [7.442, 3.906, 10.31], [8.539, 10.318, 2.568], [2.985, 7.376, 8.327], [4.368, 7.149, 1.09], [3.425, 10.622, 3.025], [4.594, 0.871, 8.753], [7.798, 1.484, 1.481], [2.723, 0.792, 5.148], [10.254, 9.416, 0.193], [4.069, 3.181, 10.246], [4.938, 4.719, 8.152], [8.453, 1.082, 4.579], [0.061, 3.115, 0.53], [10.341, 8.969, 8.327], [9.525, 5.758, 1.341], [2.058, 7.294, 5.431], [7.604, 4.092, 1.654], [2.681, 5.194, 0.601], [4.053, 1.813, 2.93], [5.103, 7.094, 9.733], [0.464, 5.959, 10.371], [1.121, 3.4, 3.012], [2.017, 5.801, 3.063], [5.739, 8.63, 7.584], [10.87, 5.532, 3.552], [1.715, 4.333, 8.475], [6.814, 1.317, 10.377], [7.659, 3.92, 7.316], [1.787, 1.258, 1.615], [2.103, 1.392, 7.754], [1.813, 10.313, 0.438], [0.8, 7.786, 0.824], [4.592, 4.55, 2.509], [10.743, 0.758, 1.001], [6.049, 0.032, 4.116]], "W": [[0.445, 9.242, 11.486], [4.362, 8.545, 8.722], [4.989, 1.628, 10.321], [7.484, 2.907, 0.331], [6.824, 10.324, 3.021], [2.747, 8.664, 4.461], [10.95, 5.655, 9.002], [3.7, 6.095, 2.431], [8.197, 4.984, 5.885]]}}, "run_times": ["melt and quench on the learned potential PET-MAD-S 1.6 (with VASP's single points, to correct its pressure), 6 runs (99 to 103 atoms): 7,924 to 17,764 s each on 4 vCPUs (AMD EPYC).", "r²SCAN+rVV10 relaxation in VASP, 6 runs (99 to 103 atoms): 3,011 to 10,565 s each on 16 vCPUs (AMD EPYC).", "r²SCAN response to a field in VASP, 4 runs (99 to 103 atoms): 4,484 to 6,219 s each on 16 vCPUs (AMD EPYC, Intel Xeon).", "r²SCAN+rVV10 force constants in VASP, 4 runs (99 to 103 atoms): 1,278 to 1,511 s each on 16 vCPUs (AMD EPYC).", "r²SCAN+rVV10 elastic constants in VASP, 6 runs (99 to 103 atoms): 1,664 to 3,647 s each on 16 vCPUs (AMD EPYC, Intel Xeon).", "HSE06 levels in VASP, 4 runs (99 to 103 atoms): 450 to 603 s each on 16 vCPUs (AMD EPYC).", "r²SCAN optical spectrum in VASP, 4 runs (99 to 103 atoms): 1,017 to 1,688 s each on 16 vCPUs (AMD EPYC, Intel Xeon).", "a step, with no result, 2 runs: 9,551 to 10,536 s each on 16 vCPUs (AMD EPYC, Intel Xeon)."]}